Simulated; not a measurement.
{"material": "A free film of rock salt (Fm-3m) MgO with (110) faces, 10 layers of cations thick, with its lattice free, bare", "series": ["A free film of rock salt (Fm-3m) MgO with (110) faces, 10 layers of cations thick, bare. What changes is the strain."], "method": "Plane-wave PAW DFT in VASP 6.6.1, with static nuclei and a 600 eV cutoff, on a neutral periodic film of Mg10O10 with 14 Å of vacuum and a dipole correction. It was cut from the crystal's r²SCAN+rVV10 structure (indexed on a cell of 4.187, 4.187 and 4.187 Å at 90.0°, 90.0° and 90.0°), with a face of 2.961 × 4.187 Å at 90.0°. Energies are on a 5×2 k-mesh that is shifted off Γ. Levels are on a 6×4 one with Γ, which can miss a band's edge, and so are HSE06's energies, as differences from r²SCAN+rVV10's. One-shot HSE06 is HSE06's energy and levels on r²SCAN+rVV10's orbitals, without self-consistency. There is no vibrational energy, substrate or electrode. It began as the film that was found at that lattice with the help of the learned potential PET-MAD, whose search is in its own record, and r²SCAN+rVV10 then relaxed its atoms and its face's cell, with steps from PET-MAD. Areas are those before that, and its bonds are compared with the crystal's with that strain undone. Every atom was free, with no symmetry. The other functionals' values are single points on that structure and on its crystal's. By our own marks, a film keeps its phase if at most a twentieth of its middle layers' bonds break, as few are new, and as vectors they lie within 0.35 Å of the crystal's on average. A bond that moves by over 1.2 Å counts as broken.", "known_errors": ["r²SCAN+rVV10's bare surface energies, as means over Wulff shapes, against 17 measured on oxides, nearly all by calorimetry on powders: 28% off on average (our mark is 25%), and 7 are too large in size; the changes between them are 79% off (mark 50%), and 37 of 49 go the right way. This missed our marks. The measurements disagree too: monoclinic ZrO2 has 3.45 J/m² by its heat of solution (Radha et al., 2009), and 1.93 by that of adsorbing water (Drazin and Castro, 2015).", "r²SCAN+rVV10's shifts of the outer atoms, against 18 from diffraction on TiO2, Al2O3, MgO and ZnO: 64% off on average (our mark is 40%), and 12 are too large in size; 16 of 18 have the right sign. This missed our marks.", "The crystals' ionisation energies in HSE06, one-shot or self-consistent, against 9 from photoemission on oxides and GaN: 7% off on average (our mark is 10%), and 3 are too large in size; the changes between them are 71% off (mark 50%), and 24 of 27 go the right way. This missed our marks.", "A search with twice the effort, from another seed, found a lower form, by over 0.02 J/m², in 0 of 40 bare films that keep their phase. The largest gain was 0.00 J/m², or 0% of their mean surface energy.", "The records give the forms so found, but a film with no such start may have missed as much.", "In PBEsol, Quantum ESPRESSO's energies for each area differ from VASP's by 1.1% on average, in 82 of our bare films.", "On average over the 12 of our bare MgO films that had both, one-shot HSE06 differs from self-consistent HSE06 by 0.3% in the energy for each area, +0.18 eV (+3.1%) in the ionisation energy and +0.05 eV (+1.3%) in the gap."], "thickness_at_the_crystal's_density_nm": 1.48, "r²SCAN+rVV10_phase": "Of the 36 bonds that its middle has as cut, it has broken 0, and it has made 0 new. As vectors they lie 0.02 Å from the crystal's. The coordination there is 5.9. So it keeps its phase.", "energies": {"about": "The film's energy over that of its crystal, for the area of its two faces, so it's their mean.", "surface_energy_J_per_m2": {"r²SCAN+rVV10": 2.531, "r²SCAN": 2.345, "PBEsol": 2.211, "LDA": 2.374, "one-shot HSE06": 2.229, "spread_as_percent_of_the_main_value": 13}, "the_compound's_usual_phase": "rock salt (Fm-3m)", "the_film's_energy_over_that_phase's_crystal_meV_per_cation": {"r²SCAN+rVV10": 391.6, "r²SCAN": 362.8, "PBEsol": 342.1, "LDA": 367.4, "one-shot HSE06": 344.9}}, "r²SCAN+rVV10_stress": {"principal_strains_percent": [2.64, -3.03], "energy_gained_by_freeing_the_lattice_meV_per_cation": 26.6}, "levels_eV": {"the_top's_vacuum_over_the_bottom's": {"r²SCAN+rVV10": 0.0, "r²SCAN": 0.0, "PBEsol": 0.0, "LDA": 0.0}, "about_the_edges": "Against the vacuum beside each face. The film's own edges are its last filled and first empty levels, wherever in the film they lie. The crystal's edges are those of the bulk, placed by the mean potential at the middle layers' cations, so they leave out surface states and confinement.", "the_film's_own_edges": {"r²SCAN+rVV10": {"top": {"ionisation_energy": 5.11, "electron_affinity": 2.01}, "bottom": {"ionisation_energy": 5.11, "electron_affinity": 2.01}, "gap": 3.1}, "one-shot HSE06": {"top": {"ionisation_energy": 5.94, "electron_affinity": 1.9}, "bottom": {"ionisation_energy": 5.94, "electron_affinity": 1.9}, "gap": 4.04}}, "the_crystal's_edges": {"r²SCAN+rVV10": {"top": {"ionisation_energy": 5.79, "electron_affinity": 0.04}, "bottom": {"ionisation_energy": 5.79, "electron_affinity": 0.04}, "gap": 5.75}, "one-shot HSE06": {"top": {"ionisation_energy": 6.57, "electron_affinity": -0.03}, "bottom": {"ionisation_energy": 6.57, "electron_affinity": -0.03}, "gap": 6.6}}}, "r²SCAN+rVV10_structure": {"about": "Coordinations are Hoppe's effective ones, with their weighted bond lengths. An anion's charge is Bader's, with its hydrogens'. A face's anions are those down to 1.2 Å under its outer layer of cations.", "space_group_within_0.05_A": "Pmmn", "its_cut_leaves_two_like_faces": true, "the_crystal": {"coordination": 6.0, "bond_A": 2.093, "bader_charge_e": 1.67, "anions": ["1 O on 6 cations at 2.09 Å, -1.67 e"]}, "layers_of_cations_from_the_top": {"coordination": [4.0, 5.8, 5.9, 5.9, 5.9, 5.9, 5.9, 5.9, 5.8, 4.0], "bond_A": [2.027, 2.071, 2.09, 2.087, 2.088, 2.088, 2.087, 2.09, 2.071, 2.027], "bader_charge_e": [1.65, 1.66, 1.67, 1.67, 1.67, 1.67, 1.67, 1.67, 1.66, 1.65]}, "spacings_between_them_A": [1.277, 1.591, 1.448, 1.505, 1.474, 1.505, 1.448, 1.591, 1.277], "their_changes_from_the_crystal's_percent": [-13.7, 7.5, -2.2, 1.7, -0.4, 1.7, -2.2, 7.5, -13.7], "each_face's_anions_and_any_foreign_ones_inside": {"top": ["1 O on 4 cations at 2.04 Å, -1.64 e"], "bottom": ["1 O on 4 cations at 2.04 Å, -1.64 e"]}, "cell_A": [[3.039, 0.0, 0.0], [0.0, 4.06, 0.0], [0.0, 0.0, 27.3]], "fractional_positions": {"O": "0.9998 0.5001 0.7433; 0.4999 0.0001 0.6914; 0.9998 0.5001 0.6359; 0.4998 0.0001 0.5818; 0.9998 0.5001 0.5272; 0.4998 0.0001 0.4728; 0.9998 0.5002 0.4182; 0.4999 0.0002 0.3641; 0.9998 0.5001 0.3086; 0.4998 0.0001 0.2567", "Mg": "0.9998 0.0001 0.7402; 0.4998 0.5001 0.6935; 0.9998 0.0001 0.6352; 0.4998 0.5001 0.5821; 0.9998 0.0001 0.5270; 0.4998 0.5001 0.4730; 0.9998 0.0001 0.4179; 0.4998 0.5001 0.3648; 0.9998 0.0002 0.3065; 0.4998 0.5001 0.2598"}}, "run_times": ["a crystal's r²SCAN+rVV10 relaxation in VASP, with steps from PET-MAD (2 atoms): 89 s on 8 vCPUs (AMD EPYC).", "a search of the faces with the learned potential PET-MAD, 2 runs (20 atoms): 69 to 76 s each on 16 vCPUs (AMD EPYC).", "a film's r²SCAN+rVV10 relaxation in VASP, with steps from PET-MAD, 2 runs (20 atoms): 311 to 331 s each on 16 vCPUs (AMD EPYC).", "a film's single points in VASP, in r²SCAN+rVV10, r²SCAN, PBEsol and the LDA, with Bader's charges by critic2 (20 atoms): 187 s on 16 vCPUs (AMD EPYC).", "a film's one-shot HSE06 single point in VASP, after one in r²SCAN+rVV10 (20 atoms): 176 s on 16 vCPUs (AMD EPYC).", "a crystal's single points in VASP, in r²SCAN+rVV10, r²SCAN, PBEsol and the LDA, with Bader's charges by critic2, 2 runs (2 atoms): 75 to 153 s each on 8 vCPUs (AMD EPYC, Intel Xeon).", "a crystal's one-shot HSE06 single point in VASP, after one in r²SCAN+rVV10, 2 runs (2 atoms): 71 to 81 s each on 8 vCPUs (AMD EPYC)."]}